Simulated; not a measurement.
{"formula": "Ca2ZrTiSi2O10", "space_group": "P-1", "property": "point defect", "of": {"defect": "Eu on Ca's site"}, "method": {"name": "HSE06 supercell at one k-point, with the atoms held where r²SCAN left them after a search in PBEsol, and corrected for its size", "program": "VASP 6.6.1, with our DFT code for the band gap and the permittivities, and pydefect 0.10.1 for the correction", "known_error": "Levels of a 4f shell weren't checked against measurement, but in r²SCAN Eu's lay 1.1 and 2.9 eV nearer the valence band, in two crystals, than an empirical model of spectra puts them."}, "notes": ["Charges from +3 to −1 were calculated, in a supercell of 80 atoms whose images lie 10.2 Å apart. There, at one mean-value k-point, away from Γ, VASP relaxed 18 defect structures with PBEsol, and then, with r²SCAN, the best at each charge that the defect held. A relaxation stops, often at its first step in the second functional, once it is predicted to gain under 4 meV more in the first or 8 meV in the second, and that gain is counted. One that runs out of steps may have up to 50 meV left. The size correction (after Kumagai and Oba) uses a static permittivity of 12 to 28 by axis.", "VASP then ran HSE06 on four of the defect's structures and on the perfect cell, with the atoms held. Those are the states that were stable in r²SCAN or might become so, with any other spin that lay lowest in PBEsol but that neither of the two could hold, and the hybrid hasn't tested any other charge. The valence-band top is the perfect cell's highest level, moved by r²SCAN's step from its k-point to the true top, and the gap of 5.0 eV is HSE06's by our DFT code.", "Each charge's spin was set by Hund's rule.", "The remaining notes are on the crystal's structure and ground state.", "In a wide-gap oxide of Ti, V, Nb, Ta, Mo or W, the gap in r²SCAN is typically 0 to 15% below the measured edge of absorption, by our tests."], "caution": "Some of these results are doubtful; see the notes after them.", "structure": {"cell": {"a": 5.415, "b": 5.583, "c": 7.252, "alpha": 104.26, "beta": 102.65, "gamma": 106.41}, "sites": [["Ca", "2i", 0.3373, 0.6684, 0.7041], ["Zr", "1a", 0, 0, 0], ["Ti", "1b", 0, 0, 0.5], ["Si", "2i", 0.323, 0.6858, 0.2556], ["O", "2i", 0.0876, 0.9294, 0.7379], ["O", "2i", 0.0943, 0.6815, 0.3733], ["O", "2i", 0.2724, 0.3915, 0.1113], ["O", "2i", 0.323, 0.8888, 0.1289], ["O", "2i", 0.3894, 0.2396, 0.5691]], "relaxed_in": "r²SCAN", "starting_structure": "a calculated one from the Materials Project"}, "values": {"stable_charges": null, "transition_levels": null}, "ground_state": {"method": "r²SCAN", "program": "our DFT code", "energy_above_hull_meV_per_atom": 10, "magnetic_order": "none"}, "notes_on_the_results": {"notes": ["Its levels in HSE06 aren't settled, since not every run finished soundly.", "Counting from the valence-band top, the study from r²SCAN's energies, in the same gap, has (+3/+1) at 0.56 eV; (+1/0) at 3.04 eV. Not all of that study's levels are settled.", "These further numbers aren't settled. HSE06 has only a state at a charge of +1, and so no level."]}, "run_times": {"this_property": ["Our DFT code, r²SCAN single point (16 atoms, 60 k-points): 15 s on 4 vCPUs (Intel Xeon).", "Our DFT code, HSE06 single point with band energies (16 atoms, 36 k-points, bands at 2 k-points): 55 s on 16 vCPUs (AMD EPYC).", "Our DFT code, r²SCAN single point with band energies (16 atoms, 120 k-points, bands at 4 k-points): 9 s on 16 vCPUs (AMD EPYC).", "Our DFT code, r²SCAN DFPT Γ-point phonons, permittivity and Born charges with their ground state (16 atoms, 60 k-points, further k-points of its own for the field's response): 39 s on 16 vCPUs (AMD EPYC).", "pydefect, finite-size charge corrections, 21 runs: 2 to 4 s each on 4 vCPUs, summing to 50 s.", "Its runs, timed or not, include those on the perfect crystal, and the semilocal search for the defect's structures."]}}